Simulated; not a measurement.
{"formula": "BeMoF5", "space_group": "C2/c", "property": "relaxed structure and formation energy", "method": {"name": "r²SCAN+U (U = 2.7 eV on Mo)", "program": "dft", "known_error": "On oxides and halides with a U in our tests, it missed measured formation enthalpies by 0.03 eV per atom and volumes by 1% on average. Its competing phases and elements may have used any of our builds. Put on one zero, their energies agreed within 0.13 meV per atom in nine of ten, but about one magnetic run in fifty ended in another state."}, "notes": ["The hull is built from a list of measured and predicted phases of these elements, in the same method. Most of those were relaxed by a learned potential and then loosely by DFT, which in a few left the potential's cell as it was.", "The energies of the metals with a U, and of O₂, F₂ and Cl₂, each have a shift that is fitted to measured formation enthalpies.", "In our tests on fluorides of Cr and Co, the method favoured the metal's higher valence by about 0.2 eV per metal atom, which bears on the energy above the hull.", "A label such as F1 counts that element's sites, in the structure's order.", "The formation energy is relative to hcp Be, Mo's fitted energy and F₂'s fitted energy.", "Our list of phases has no other structure of this formula, so none was compared.", "The gap in r²SCAN+U may be too narrow, but a U on Mo or W can also open a gap in a crystal that is really a metal.", "r²SCAN+U can choose the wrong magnetic order, or give one to a crystal that really has none."], "structure": {"cell": {"a": 7.752, "b": 7.176, "c": 7.628, "beta": 119.08}, "sites": [["Be", "4e", 0, 0.1466, 0.25], ["Mo", "4c", 0.25, 0.25, 0], ["F", "4e", 0, 0.6569, 0.25], ["F", "8f", 0.1072, 0.2702, 0.1677], ["F", "8f", 0.1514, 0.0209, 0.4224]], "relaxed_in": "r²SCAN+U (U = 2.7 eV on Mo)", "before_relaxation": {"source": "a calculated one from the Alexandria database", "space_group": "C2/c", "cell": {"a": 7.836, "b": 7.532, "c": 7.81, "beta": 118.99}, "sites": [["Be", "4e", 0, 0.1342, 0.25], ["Mo", "4c", 0.25, 0.25, 0], ["F", "4e", 0, 0.6593, 0.25], ["F", "8f", 0.0981, 0.2537, 0.1597], ["F", "8f", 0.1578, 0.0129, 0.4141]]}}, "values": {"formation_energy_eV_per_atom": -3.09, "energy_above_hull_meV_per_atom": 14, "band_gap_eV": 4.67, "gap_is_direct": false, "least_direct_gap_eV": 4.7, "density_g_per_cm3": 3.58, "volume_Å3_per_atom": 13.24, "magnetic_order": "antiferromagnetic", "kind_of_order_is_decided_in_this_method": true, "net_moment_μB_per_formula_unit": 0.0, "dimensions_of_bonding": 3, "is_polar": false, "nearest_neighbours_Å": {"Be–F": 1.54, "Mo–F": 2.06}, "neighbours": {"Be": "4 F (2 at 1.54 and 2 at 1.56 Å) [BeF₄ tetrahedron]", "Mo": "6 F (4 at 2.06 and 2 at 2.07 Å) [MoF₆ octahedron]", "F1": "2 Mo at 2.06 Å (142° apart)", "F2": "1 Be at 1.54 Å and 1 Mo at 2.06 Å", "F3": "1 Be at 1.56 Å and 1 Mo at 2.07 Å"}, "shortest_distances_of_other_pairs_Å": {"Be–Mo": 3.4, "Mo–Mo": 3.9}, "lowest_mixture_of_other_formulas": [{"formula": "MoF3", "space_group": "R-3c", "share_of_atoms": 0.571, "formation_energy_eV_per_atom": -2.795, "structure_is_from": "the Materials Project"}, {"formula": "BeF2", "space_group": "P3_121", "share_of_atoms": 0.429, "formation_energy_eV_per_atom": -3.517, "structure_is_from": "the Materials Project"}], "energy_above_that_mixture_meV_per_atom": 14}, "notes_on_the_results": {"notes": ["DFT reaches this structure both by itself and after a learned potential has taken the relaxation's first steps. No distortion of lower symmetry was looked for, except any that an order of spins or orbitals brings, so the crystal may be unstable against one.", "Through its 4 F, Be shares corners with 4 Mo. Through its 6 F, Mo shares corners with 4 Be and 2 Mo (Mo–F–Mo 142°).", "Occupations of the d shells' natural orbitals, out of 1 for each spin, with U = 2.7 eV on Mo: Mo, majority 0.98 × 3, 0.22, 0.21 and minority 0.19 × 2, 0.09, 0.08 × 2.", "The band gap is indirect, from the zone-boundary point k = (0.5, 0.5, 0) to Γ. The least direct gap lies at Γ. Here k is in the reciprocal axes of the conventional cell."]}, "run_times": {"relaxation_and_ground_state": ["The learned potential PET-MAD, first guess at the structure, which DFT may not use (14 atoms): 9 s on 4 vCPUs (AMD EPYC).", "r²SCAN+U single point, 11 runs: from 7 s (14 atoms, 36 k-points, light settings) to 22 s (14 atoms, 45 k-points, spin-polarised) on 4 vCPUs (Intel Xeon), summing to 2.5 min.", "r²SCAN+U single point, 5 runs (spin-polarised): from 7 s (28 atoms, 24 k-points, light settings) to 13 s (14 atoms, 243 k-points) on 16 vCPUs (Intel Xeon), summing to 45 s.", "r²SCAN+U relaxation, 2 runs (14 atoms, spin-polarised, 7 steps): 9 s (63 k-points) and 12 s (36 k-points) on 16 vCPUs.", "r²SCAN+U single point with band energies, 2 runs (14 atoms, 243 k-points, spin-polarised): 22 s (bands at 180 k-points) and 22 s (bands at 21 k-points) on 16 vCPUs (Intel Xeon).", "Together these used 40 vCPU-minutes."]}}